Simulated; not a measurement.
{"property": "capture of carriers at a defect's level", "host": "crystalline InGaZnO₄, with Ga and Zn ordered in rows", "formula": "InGaZnO4", "space_group": "P2/m", "defect": "N on a site of O", "symbol": "N_O", "level": "(+4/+3)", "lies_on": "site 4 of O's 4 kinds (3 In and 1 Zn at a mean 2.12 Å in the crystal)", "method": "Every value is calculated by DFT, and not measured, in our plane-wave PAW DFT code. Each is under its method's name: the screened hybrid HSE06; DD-r²SCAN, which is r²SCAN with a share of 1/ε∞ = 0.247 of unscreened exact exchange; the middle-range hybrid HISS; or plain r²SCAN, whose gap is too narrow. The cell has 168 sites, on r²SCAN's lattice, with one mean-value k-point and smooth cutoffs centred on 510 eV (HSE06 and HISS) and 540 eV (DD-r²SCAN and r²SCAN). Each charge's start came from a search of many sites, shapes and spins in r²SCAN and HSE06, on an earlier build. HSE06 relaxed those starts. To find two states that a downhill path joins, one charge's structure is then given the other charge and relaxed. Each method relaxed both states at those spins, and followed each along the line through the minima, with closed shells kept unpolarised. Lower electronic states were searched for at both minima's structures, and not at the other points. The points take a looser SCF tolerance than the default, which moved a test's energy by under 0.2 meV. Where the carrier leaves its orbital on the defect, the difference of the two curves is extended as a straight line. Levels have Kumagai and Oba's correction (Phys. Rev. B 89, 195205), and count from that method's own band edges. The ions beyond the cell are added, as a second vibration that a point charge displaces, to the relaxation energies, Huang–Rhys factors, light, barriers and cross-sections. Cross-sections follow Alkauskas, Yan and Van de Walle (Phys. Rev. B 90, 075202), on each method's anharmonic curves. All take HSE06's electron–phonon coupling with the bands within 26 meV of the edge, uncorrected for the cell's charge, and a point charge's Sommerfeld factor at HSE06's harmonic mean mass. That analysis is by our own code. There is no spin–orbit coupling, dispersion term, vibrational entropy or narrowing of the gap by vibrations.", "lab_check": {"result": "This kind missed most of the marks that were set before it was compared with measurements. Only its levels passed. The figures are HSE06's, mostly for Si, Ge and GaN, and no gate oxide or silicon nitride was checked.", "levels": "Passed in HSE06 and DD-r²SCAN, and missed in the other two. 55 of 57 were found, and missed by 0.13 eV on average (10% of the gap), and by up to 0.67. DD-r²SCAN's missed by 0.13, HISS's by 0.18 and r²SCAN's by 0.28. Differences within a host missed by 0.14 eV, which is 90% of their mean size, though those over 0.2 eV had the right sign in 93% of pairs. The only three in oxides (Ga₂O₃ and ZnO) were all about 0.4 eV too shallow (34 to 71% of their depth). HSE06's gaps of GaN and AlN are 8% too narrow, and the other hybrids' 5 to 16% too wide. Oxides' gaps may be further off.", "relaxation_energies": "Missed. 20 were too large by 0.17 eV on average (53% of the measured mean), as an offset and not a factor, and the other hybrids' were larger still. In GaN about 0.07 eV of that comes from how the measured ones are defined. Changes within a host were good to 28%, and those over 0.1 eV had the right sign in 96% of pairs. Ten phonon energies were 37% too low, largely as they leave out the ions beyond the cell.", "light": "Missed. All 16 energies were too low, by 0.45 eV on average (17%; DD-r²SCAN's missed by 12% and HISS's by 11%) and by up to 1.3 in ZnO, though changes over 0.2 eV within a host all had the right sign. Ten widths in GaN were within 11% on average, but their order was unreliable.", "cross_sections": "Missed badly. 30 of 44 got a value. The 16 that release under three times their relaxation energy were off by a median factor of 10, and by up to 10⁵. The other 14 were off by a median factor of about 6,000, and by up to 10¹⁰ or more, nearly all too low, as were all 7 at attractive centres.", "barriers": "Missed. The cross-sections' own had a value for only 11, which missed by 0.02 eV on average, or as much as their size. Of the 16 classical barriers on the curves, 8 were under 0.1 eV, and the rest were 0.12 to 2.3 eV. So a high barrier or a small cross-section here doesn't show that the real capture is slow."}, "known_error": "A random sample, of 69 levels of 25 defects, was repeated in HSE06 in a cell about twice as large, at one k-point. In gaps over 2 eV the levels moved by 0.3% of the gap on average, the relaxation energies by 1.5% of their mean and the barriers by 5% of theirs. In narrower gaps those were 1.3%, 7% and 27%, the last mostly in a few cases. Cross-sections typically moved under twofold, but at worst by over 10⁵ (in Ge). By the later, fuller set of those repeats, about one in nine distances between the minima, and one in seven Huang–Rhys factors, moved by 10% or more. Searching 26 crossings in all coordinates changed their barriers by about 20% of their mean, and lowered 5 by over 0.1 eV. In a small cell, VASP's HSE06 repeated 172 sums of the two relaxation energies to 0.3% of their mean in the wider gaps, and to 0.5% in the narrower. In one more it ended in another electronic state, and was 55% higher. A barrier that rests on an extended curve is rough. Searching 61 defects again, with three times the random moves, found a lower state at 7 of their 183 stable charges (4%).", "definitions": "Q is the mass-weighted distance along the straight line from the higher charge's minimum (x = 0) to the lower's (x = 1). A charge's relaxation energy is its energy at the other's structure above its own minimum. Its phonon energy is from the cell's curvature along Q about that minimum, and its Huang–Rhys factor counts the phonons in its relaxation. A barrier on the curves is the least classical energy at which the two states meet, with the carrier at its band's edge. Tunnelling or a crossing off the line can make a real activation energy far lower, and a repulsive centre's field adds to it. Marcus's is (released − λ)²/4λ, for the mean relaxation energy λ, where the two are within twofold. A capture is inverted if it releases more than the final charge's relaxation energy. Light's energies are vertical ones, between the level and that band's edge. They're given where they lie in the gap and both charges keep the carrier on the defect, and don't show that it glows. A width is at half height, for a Gaussian. It takes one vibration along the line for all those in the cell, and so is narrower than they would give wherever soft and stiff ones both take part. A cross-section is for direct capture by many phonons alone, into one final structure, and is the coefficient over √(3kT/m), with the density-of-states mass. It leaves out capture through excited or hydrogen-like states, other vibrations, Auger capture and light, so a real one can be far larger. The carrier is taken to be in its band, though many oxides trap holes by themselves. A host's atom between the sites, with an empty site beside it, has sometimes just swung aside by about 1 Å, with its bonds whole. A small v is a vacancy.", "notes_with_values_in_HSE06_unless_they_name_another_method": ["Some of these results are doubtful; see the notes after them."], "band_gap_eV": {"HSE06": 3.02, "DD-r²SCAN": 4.08, "HISS": 4.04, "r²SCAN": 1.79}, "level_above_valence_band_eV": {"HSE06": 2.44, "DD-r²SCAN": 3.02, "HISS": 3.14, "r²SCAN": 1.42}, "distance_between_the_minima_u½Å": {"HSE06": 4.52, "DD-r²SCAN": 4.27, "HISS": 4.2, "r²SCAN": 4.8}, "longest_move_of_an_atom_Å": {"HSE06": 0.38, "DD-r²SCAN": 0.26, "HISS": 0.21, "r²SCAN": 0.47}, "part_of_each_relaxation_energy_from_ions_beyond_the_cell_eV": 0.26, "states": [{"charge": 4, "net_spin_μB": 1, "structure_in_HSE06": "One N lies between the sites, with 2 O at 1.32 to 1.37 Å and 1 In at 2.30 Å. A 4-fold site of O is empty, 2.04 Å from the N. Of the host's other atoms, these have drawn together: O–In from 3.38 to 2.25 Å.", "relaxation_energy_eV": {"HSE06": 1.05, "DD-r²SCAN": 1.15, "HISS": 1.21, "r²SCAN": 0.93}, "phonon_energy_meV": {"HSE06": 19, "DD-r²SCAN": 20, "HISS": 21, "r²SCAN": 18}, "Huang_Rhys_factor": {"HSE06": 46.0, "DD-r²SCAN": 47.0, "HISS": 49.0, "r²SCAN": 42.0}}, {"charge": 3, "net_spin_μB": 2, "structure_in_HSE06": "One N lies between the sites, with 2 O at 1.32 to 1.36 Å and 1 In at 2.27 Å. A 4-fold site of O is empty, 2.16 Å from the N. Of the host's other atoms, these have drawn together: O–In from 3.38 to 2.29 Å. Of the host's other atoms, these have drawn apart: O–In from 2.23 to 2.93 Å.", "relaxation_is_a_rough_one_from_an_extended_curve_in": "HSE06, DD-r²SCAN, HISS and r²SCAN", "relaxation_energy_eV": {"HSE06": 0.79, "DD-r²SCAN": 0.97, "HISS": 1.03, "r²SCAN": 0.79}, "phonon_energy_meV": {"HSE06": 17, "DD-r²SCAN": 19, "HISS": 20, "r²SCAN": 14}, "Huang_Rhys_factor": {"HSE06": 35.0, "DD-r²SCAN": 40.0, "HISS": 41.0, "r²SCAN": 40.0}}], "electron_capture": {"reaction": "N_O(+4) + e⁻ → N_O(+3)", "centre": "attractive", "energy_released_eV": {"HSE06": 0.58, "DD-r²SCAN": 1.06, "HISS": 0.9, "r²SCAN": 0.38}, "barrier_rests_on_an_extended_curve_in": "HSE06, DD-r²SCAN, HISS and r²SCAN", "barrier_on_the_curves_eV": {"HSE06": 0.02, "DD-r²SCAN": 0.0, "HISS": 0.0, "r²SCAN": 0.06}, "Marcus's_barrier_eV": {"HSE06": 0.03, "DD-r²SCAN": 0.0, "HISS": 0.01, "r²SCAN": 0.07}, "absorbed_light_that_frees_the_carrier_eV": {"HSE06": 1.63, "DD-r²SCAN": 2.21, "HISS": 2.11, "r²SCAN": 1.31}, "doubts_on_the_cross_section": "A value over 1.7e-13 cm² passes what s-wave scattering allows at 300 K, so it only shows that the capture is very fast.", "direct_multiphonon_cross_section_at_300_K_cm²": {"HSE06": 1.4e-11, "DD-r²SCAN": 2.1e-11, "HISS": 1.7e-11, "r²SCAN": 2.9e-12}, "its_range_among_the_hybrids_in_decades": 0.2, "in_HSE06": {"coupling_eV_per_u½Å": 0.18, "coupling_taken_at": "N_O(+3)", "Sommerfeld_factor_at_300_K": 27.0, "coefficient_at_300_K_cm³_per_s": 0.00033, "cross_section_cm²": {"150 K": 2.9e-11, "450 K": 9.1e-12}, "its_activation_energy_near_300_K_eV": -0.03}}, "hole_capture": {"reaction": "N_O(+3) + h⁺ → N_O(+4)", "centre": "repulsive", "energy_released_eV": {"HSE06": 2.44, "DD-r²SCAN": 3.02, "HISS": 3.14, "r²SCAN": 1.42}, "barrier_on_the_curves_eV": {"r²SCAN": 0.06}, "Marcus's_barrier_eV": {"HSE06": 0.63, "DD-r²SCAN": 0.91, "HISS": 0.91, "r²SCAN": 0.09}, "emitted_light_eV": {"HSE06": 1.39, "DD-r²SCAN": 1.87, "HISS": 1.93, "r²SCAN": 0.48}, "its_width_at_0_K_eV": {"HSE06": 0.43, "DD-r²SCAN": 0.45, "HISS": 0.47}, "doubts_on_the_cross_section": "A point charge overstates the repulsion of so heavy or weakly screened a carrier.", "direct_multiphonon_cross_section_at_300_K_cm²": {"HSE06": "under 1e-24", "DD-r²SCAN": "under 1e-24", "HISS": "under 1e-24", "r²SCAN": "under 1e-24"}, "in_HSE06": {"coupling_eV_per_u½Å": 0.0056, "coupling_taken_at": "N_O(+3)", "Sommerfeld_factor_at_300_K": 6.7e-09}}, "agreement_between_methods": {"the_level_lies": {"in the gap's upper half": "HSE06, DD-r²SCAN, HISS and r²SCAN"}, "the_lower_barrier_on_the_curves_is": {"the electron's": "HSE06, DD-r²SCAN and HISS", "neither, within 0.05 eV or both too high": "r²SCAN"}, "the_electron's_capture_is": {"not inverted": "HSE06, HISS and r²SCAN", "inverted": "DD-r²SCAN"}, "the_hole's_capture_is": {"inverted": "HSE06, DD-r²SCAN, HISS and r²SCAN"}, "range_of_λ_among_the_hybrids_as_percent_of_its_mean": 19}, "atoms_in_HSE06": {"orbital_that_takes_the_carrier": "By Löwdin's projections at x = 0.5 and one k-point, which can make like atoms differ, it has 16% on In3 (mostly p), 13% on In1 (mostly p) and 6% on O3 (mostly p), and 14% on the half of the atoms that is furthest from the defect.", "bonds_and_near_distances_that_change_most_Å_from_+4_to_+3": ["In1–In3 3.66 → 3.41", "In4–O1 2.653 → 2.546", "O9–Zn3 2.425 → 2.323", "Zn2–O10 2.274 → 2.375", "Ga2–O3 2.056 → 1.968", "Zn1–O8 1.996 → 2.084", "O3–In3 2.137 → 2.209"], "columns": "atom | place at x = 0, in Å from the defect's middle | move to x = 1, in Å | moments at x = 0 and 1, in μB | Bader charges likewise", "nearest_atoms": ["N1 | 0.38 0.92 0.23 | 0.05 0.13 -0.04 | 0.56 0.59 | 0.19 0.19", "O1 | 1.34 1.81 0.11 | 0.07 0.11 0.00 | 0.21 0.20 | -0.80 -0.81", "O2 | -0.09 1.00 1.51 | 0.06 0.03 -0.04 | 0.11 0.13 | -0.86 -0.86", "In1 | 1.45 -1.91 -1.19 | -0.12 0.02 -0.03 | 0.01 0.16 | 1.95 1.77", "In2 | -0.54 1.06 -1.87 | -0.02 -0.05 0.02 | 0.02 0.07 | 1.96 1.93", "Zn1 | -0.34 -1.01 2.09 | -0.01 0.00 -0.15 | 0.01 0.08 | 1.33 1.28", "In3 | -2.20 -2.00 -1.35 | 0.12 0.06 0.14 | 0.00 0.21 | 1.94 1.67", "Ga1 | 1.51 2.06 2.16 | 0.03 0.01 0.01 | 0.01 0.01 | 1.99 1.99", "O3 | -0.36 -2.66 -2.21 | -0.02 -0.13 -0.12 | 0.00 0.07 | -1.30 -1.31", "O4 | 1.32 -1.75 1.63 | 0.05 -0.04 0.37 | 0.00 0.02 | -1.32 -1.33", "O5 | 1.28 0.00 -2.14 | 0.02 0.03 -0.04 | 0.00 0.03 | -1.28 -1.28", "O6 | -2.04 1.93 -0.40 | -0.02 -0.01 0.03 | 0.02 0.02 | -1.30 -1.30", "O7 | -2.01 -1.86 1.85 | -0.03 -0.02 0.06 | 0.00 0.03 | -1.33 -1.33", "In4 | 1.33 4.02 -1.36 | 0.00 -0.02 0.01 | 0.01 0.01 | 1.98 1.98", "O8 | -0.23 -0.81 4.07 | -0.03 0.03 -0.07 | 0.00 0.00 | -1.33 -1.33", "Ga2 | -0.36 -2.78 -4.26 | 0.00 -0.03 -0.04 | 0.00 0.01 | 1.99 1.99", "O9 | -1.99 -1.87 -4.45 | 0.00 0.00 -0.08 | 0.00 0.00 | -1.33 -1.33", "Zn2 | -3.72 -2.87 -4.31 | 0.02 0.02 0.07 | 0.00 0.00 | 1.37 1.36", "O10 | -3.74 -2.88 -6.58 | -0.01 0.00 -0.03 | 0.00 0.00 | -1.33 -1.34", "Zn3 | -2.04 -1.88 -6.88 | 0.00 0.00 0.02 | 0.00 0.00 | 1.36 1.36"]}, "curves_in_HSE06": {"columns": "x | Q in u½Å | the cell's energy in eV above its own minimum, of N_O(+4) | of N_O(+3). Brackets mark a point that the curve leaves out, as one charge's electrons are changing their state there or before it, and a dash one that wasn't obtained.", "points": ["-1.55 | -7.00 | 2.619 | (2.979)", "-1.17 | -5.30 | 1.421 | (1.804)", "-0.80 | -3.61 | 0.624 | (1.021)", "-0.41 | -1.87 | 0.157 | (0.549)", "0.00 | 0.00 | 0.000 | (0.321)", "0.25 | 1.13 | 0.052 | (0.231)", "0.50 | 2.26 | 0.203 | 0.128", "0.75 | 3.39 | 0.448 | 0.038", "1.00 | 4.52 | 0.791 | 0.000", "1.50 | 6.79 | 1.810 | 0.219", "1.80 | 8.14 | 2.703 | 0.650", "2.10 | 9.50 | 3.960 | 1.476", "2.36 | 10.67 | 5.511 | 2.704"]}, "host_crystal": {"primitive_cell_Å": ["6.6346 0.0248 0.0275", "-1.6479 2.8543 0.0000", "1.6985 0.9806 8.6074"], "supercell_matrix": [[-2, -3, 1], [0, 3, -1], [-1, -3, -1]], "nearest_image_Å": 13.2, "means_over_directions_in_r²SCAN": {"optical_permittivity": 4.05, "static_permittivity": 11.9, "mean_longitudinal_optical_phonon_meV": 70}, "masses_of_one_band_and_valley_in_HSE06": {"electron": {"density_of_states": 0.25, "harmonic_mean": 0.25}, "hole": {"density_of_states": 2.1, "harmonic_mean": 1.7}}}, "notes_on_the_results": {"notes_with_values_in_HSE06_unless_they_name_another_method": ["In N_O(+4), N has left its site.", "This N_O(+3) lies 0.95 eV above the lowest that was found at that charge, which lies on site 1 of O's 4 kinds (2 Ga and 2 Zn at a mean 1.99 Å in the crystal). The level between the two charges' lowest states, which needs a change of site, is at 1.49 eV from the valence band's edge.", "In N_O(+3), N has left its site.", "N_O(+3) is never the lowest charge (a negative U), by at least 0.42 eV: +4 and 0 are equal at 1.07 eV from the valence band's edge, though their lowest states and its own aren't all on one kind of site.", "In HSE06, DD-r²SCAN, HISS and r²SCAN the charge correction of N_O(+4) is large or fits poorly, so the level is less sure."]}, "run_times": ["HSE06 relaxation and search for lower electronic states in our DFT code, 4 runs (168 atoms): 23 to 53 s each on one H200.", "HSE06 in our DFT code: both charges' relaxations, the points of both curves, and the searches for lower electronic states (168 atoms): 239 s on one H200.", "HSE06 relaxation of the perfect supercell, and band edges in the primitive cell, in our DFT code (168 atoms): 20 s on one H200.", "HSE06 electron–phonon couplings with the band edges in our DFT code (168 atoms): 92 s on one H200.", "DD-r²SCAN in our DFT code: both charges' relaxations, the points of both curves, and the searches for lower electronic states (168 atoms): 343 s on one H200.", "DD-r²SCAN relaxation of the perfect supercell, and band edges in the primitive cell, in our DFT code (168 atoms): 27 s on one H200.", "HISS in our DFT code: both charges' relaxations, the points of both curves, and the searches for lower electronic states (168 atoms): 283 s on one H200.", "HISS relaxation of the perfect supercell, and band edges in the primitive cell, in our DFT code (168 atoms): 41 s on one H200.", "r²SCAN in our DFT code: both charges' relaxations, the points of both curves, and the searches for lower electronic states (168 atoms): 1,148 s on 32 vCPUs (Intel Xeon).", "r²SCAN relaxation of the perfect supercell, and band edges in the primitive cell, in our DFT code (168 atoms): 18 s on 32 vCPUs (AMD EPYC)."]}